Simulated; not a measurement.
{"formula": "PbVO3Cl", "space_group": "Pnma", "property": "relaxed structure and ground state", "method": {"name": "PBE", "program": "VASP 6.6.1", "in_general": "The crystal is relaxed with density functional theory in VASP, a plane-wave PAW code, using PBE, a GGA functional, with spin. DFT starts from a learned potential's guess (PET-MAD or PET-OMat) where that lies near the starting structure, and from the starting structure too where the guess goes far. A few collinear magnetic orders are tried wherever a moment survives, and the relaxation keeps the starting symmetry unless such an order lowers it. All this is at 0 K, for perfectly ordered crystals, without zero-point energy, spin–orbit coupling, a Hubbard U or long-range dispersion forces. VASP gives the energies, forces and stresses, and our own optimiser moves the atoms and the cell, with the stress corrected for the finite cutoff.", "caveats": ["Spin–orbit coupling, which is left out, may narrow this gap. In our tests on 186 insulators with lead, pooled over methods from PBE and r²SCAN to hybrids and G₀W₀, it took 0.3 eV off the gap in the median, and up to 1.4."]}, "values": {"volume_Å3_per_atom": 17.5, "density_g_per_cm3": 5.4, "formation_energy_eV_per_atom": -1.894, "band_gap_eV": 2.26, "least_direct_gap_eV": 2.38, "magnetic_order": "none"}, "structure": {"cell": {"a": 10.621, "b": 5.332, "c": 7.417}, "sites": [["Pb", "4c", 0.1525, 0.25, 0.1183], ["V", "4c", 0.0252, 0.25, 0.5693], ["O", "4c", 0.1322, 0.25, 0.724], ["O", "8d", 0.0814, 0.0095, 0.3861], ["Cl", "4c", 0.3938, 0.25, 0.4502]], "relaxed_in": "PBE", "starting_structure": "a measured one from the Crystallography Open Database", "before_relaxation": {"space_group": "Pnma", "cell": {"a": 10.022, "b": 5.287, "c": 7.171}, "sites": [["Pb", "4c", 0.1701, 0.25, 0.1154], ["V", "4c", 0.0274, 0.25, 0.5681], ["O", "4c", 0.1401, 0.25, 0.7284], ["O", "8d", 0.0892, 0.0084, 0.3867], ["Cl", "4c", 0.3951, 0.25, 0.447]]}}, "measured": ["Measured at 153 K: a = 10.022 Å, b = 5.287 Å and c = 7.171 Å (Sahin and Emirdag-Eanes, Zeitschrift für Kristallographie - New Crystal Structures 222, 159, 2007; COD 8102966). The relaxed volume is 10.6% larger. In the measured cell, the relaxed fractional coordinates put every atom within 0.18 Å of its measured place."], "notes_on_the_results": {"notes": ["Relaxed PbVO₃Cl: space group Pnma, 24 atoms in the primitive cell, 17.50 Å³ per atom, 5.40 g/cm³", "Neighbours: Pb has 3 O (2 at 2.48 and 1 at 2.93 Å, the nearest two 62° apart) and 3 Cl (1 at 2.79 and 2 at 2.98 Å) [1 more Cl at 3.55 Å]. V has 5 O (1 at 1.62, 2 at 1.82 and 2 at 1.96 Å) [VO₅ square pyramid]. O1 has 1 V at 1.62 Å and 1 Pb at 2.93 Å (V–O–Pb 139°). O2 has 2 V at 1.82 and 1.96 Å (100° apart) and 1 Pb at 2.48 Å. Cl has 3 Pb (1 at 2.79 and 2 at 2.98 Å). The shortest V–V distance is 2.91 Å and Pb–V 3.61 Å.", "The strongest bonds, judged by their lengths, form layers, and the shortest contact between those is O–Cl at 3.44 Å.", "DFT ends in this structure both from the starting structure and from a learned potential's guess.", "Formation energy: −1.894 eV per atom, from fcc Pb (space group Fm-3m), bcc V (space group Im-3m), O₂ molecules and Cl₂ molecules.", "Magnetism: no moments survive from a start with parallel spins.", "Band gap (PBE): 2.26 eV, indirect, from a point near k = (0, 0.47, 0.44) to the zone-boundary point k = (0.5, 0, 0.5). The least direct gap is 2.38 eV, at Γ. Spin–orbit coupling, which is left out, may narrow this gap. In our tests on 186 insulators with lead, pooled over methods from PBE and r²SCAN to hybrids and G₀W₀, it took 0.3 eV off the gap in the median, and up to 1.4. Here k is in the reciprocal axes of the conventional cell."]}, "run_times": {"this_calculation": ["The learned potential PET-OMat, first guess at the structure, which DFT may not use (24 atoms): 11 s on 4 vCPUs (AMD EPYC).", "VASP, PBE single point, 2 runs (24 atoms, spin-polarised, light settings): 1.8 min (18 k-points) and 2.4 min (12 k-points) on 32 vCPUs (AMD EPYC).", "The learned potential PET-OMat, finite-difference Hessian to precondition DFT's relaxation, 3 runs (24 atoms): 10 to 11 s each on 4 vCPUs (AMD EPYC), summing to 31 s.", "VASP, PBE relaxation, 3 runs (24 atoms): from 4.7 min (12 k-points, 6 steps) to 30 min (48 k-points, 3 steps) on 32 vCPUs, summing to 41 min.", "VASP, PBE single point with band energies (24 atoms, 45 k-points, bands at 109 k-points): 13 min on 32 vCPUs (AMD EPYC).", "Together these used 31 vCPU-hours."]}}